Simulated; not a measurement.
{"formula": "FeGe2", "space_group": "I4/mcm", "property": "formation and cohesive energy", "units": {"formation energy": "eV per atom", "cohesive energy": "eV per atom"}, "notes": ["These energies are for 0 K, without zero-point motion, and without spin–orbit coupling unless their method names it.", "The starting structure is a calculated one from the Materials Project, with 6 atoms in the primitive cell.", "Each ground state has the lowest of a few collinear magnetic orders, which needn't be the real crystal's.", "A method without structure_from relaxed the crystal itself. Its time sums all of its runs on this crystal, with any search of magnetic orders. A method with structure_from starts from that ground state, whose runs its time leaves out, and so does one with relaxed_again_from, which then relaxes the crystal by its own method. Runs on elements and free atoms, which many crystals share, are mostly left out too. Machines differ, so like runs' times can differ severalfold. K-points are counted before symmetry."], "calculated": {"learned potentials": [{"method": "MACE-MPA-0 (a learned potential that was trained on PBE), at its own relaxed structure and not DFT's", "program": "UPET 0.3.1; MACE 0.3.16; ASE 3.30", "values": {"formation energy": -0.03}, "vCPU_hours": 0.44, "longest_run": "The learned potentials MACE-MPA-0, PET-MAD, PET-OMat and PET-OMATPES, relaxation in each (16 atoms): 49 s on 4 vCPUs (AMD EPYC)", "time_is_shared_with": ["PET-OMATPES", "PET-OMat"]}, {"method": "PET-OMat (a learned potential that was trained on PBE), at its own relaxed structure and not DFT's", "program": "UPET 0.3.1; MACE 0.3.16; ASE 3.30", "values": {"formation energy": -0.061}, "vCPU_hours": 0.44, "longest_run": "The learned potentials MACE-MPA-0, PET-MAD, PET-OMat and PET-OMATPES, relaxation in each (16 atoms): 49 s on 4 vCPUs (AMD EPYC)", "time_is_shared_with": ["PET-OMATPES", "MACE-MPA-0"]}, {"method": "PET-OMATPES (a learned potential that was trained on r²SCAN), at its own relaxed structure and not DFT's", "program": "UPET 0.3.1; MACE 0.3.16; ASE 3.30", "notes": ["In our tests against r²SCAN, PET-OMATPES's formation energies were typically 0.1 eV too high for each Fe (with a scatter of 0.15)."], "values": {"formation energy": 0.126}, "vCPU_hours": 0.44, "longest_run": "The learned potentials MACE-MPA-0, PET-MAD, PET-OMat and PET-OMATPES, relaxation in each (16 atoms): 49 s on 4 vCPUs (AMD EPYC)", "time_is_shared_with": ["PET-OMat", "MACE-MPA-0"]}], "the local density approximation": [{"method": "LDA", "program": "our DFT code", "notes": ["Its PAW files were made for PBE, and in tests two programs' LDA formation energies typically differed by 0.01 eV per atom, and by 0.02 in oxides."], "values": {"formation energy": -0.13}, "magnetic_order": "antiferromagnetic", "vCPU_hours": 1.2, "longest_run": "Our DFT code, LDA single point (24 atoms, 384 k-points, spin-polarised): 41 s on 16 vCPUs (Intel Xeon)"}], "GGAs": [{"method": "AM05", "program": "VASP 6.6.1", "values": {"formation energy": -0.161}, "magnetic_order": "antiferromagnetic", "notes_on_the_results": {"notes": ["Its formation energy is from hcp Fe (space group P6_3/mmc, antiferromagnetic in AM05, unlike the real metal; AM05 puts this form 46 meV per atom lower than bcc Fe) and Ge (space group Fd-3m)."]}}, {"method": "BLYP", "program": "our DFT code", "values": {"formation energy": 0.157}, "magnetic_order": "antiferromagnetic", "vCPU_hours": 1.7, "longest_run": "Our DFT code, BLYP single point with band energies (24 atoms, 384 k-points, bands at 40 k-points, spin-polarised): 53 s on 16 vCPUs (Intel Xeon)"}, {"method": "PBE", "program": "VASP 6.6.1", "values": {"formation energy": -0.064}, "magnetic_order": "antiferromagnetic"}, {"method": "PBE", "program": "our DFT code", "values": {"formation energy": -0.068}, "magnetic_order": "antiferromagnetic", "vCPU_hours": 1.5, "longest_run": "Our DFT code, PBE single point with band energies (24 atoms, 384 k-points, bands at 136 k-points, spin-polarised): 74 s on 16 vCPUs (Intel Xeon)"}, {"method": "PBEsol", "program": "our DFT code", "values": {"formation energy": -0.154}, "magnetic_order": "antiferromagnetic", "vCPU_hours": 0.94, "longest_run": "Our DFT code, PBEsol single point (12 atoms, 594 k-points, spin-polarised): 38 s on 16 vCPUs (Intel Xeon)", "notes_on_the_results": {"notes": ["Its formation energy is from hcp Fe (space group P6_3/mmc, antiferromagnetic in PBEsol, unlike the real metal; PBEsol puts this form 37 meV per atom lower than bcc Fe) and Ge (space group Fd-3m)."]}}, {"method": "PBEsol", "program": "VASP 6.6.1", "values": {"formation energy": -0.149}, "magnetic_order": "antiferromagnetic", "notes_on_the_results": {"notes": ["Its formation energy is from hcp Fe (space group P6_3/mmc, antiferromagnetic in PBEsol, unlike the real metal; PBEsol puts this form 36 meV per atom lower than bcc Fe) and Ge (space group Fd-3m)."]}}, {"method": "revPBE", "program": "our DFT code", "values": {"formation energy": -0.037}, "magnetic_order": "antiferromagnetic", "vCPU_hours": 1.5, "longest_run": "Our DFT code, revPBE relaxation (6 atoms, 8×8×8 k-mesh, spin-polarised, 5 steps): 78 s on 4 vCPUs (AMD EPYC)"}, {"method": "RPBE", "program": "our DFT code", "values": {"formation energy": -0.024}, "magnetic_order": "antiferromagnetic", "vCPU_hours": 1.6, "longest_run": "Our DFT code, RPBE relaxation (6 atoms, 8×8×8 k-mesh, spin-polarised, 5 steps): 79 s on 4 vCPUs (AMD EPYC)"}], "GGAs with dispersion forces": [{"method": "BEEF-vdW", "program": "VASP 6.6.1", "values": {"formation energy": 0.003}, "magnetic_order": "antiferromagnetic"}, {"method": "optB88-vdW", "program": "VASP 6.6.1", "values": {"formation energy": -0.017}, "magnetic_order": "antiferromagnetic"}, {"method": "PBE+D3", "program": "our DFT code", "values": {"formation energy": -0.16}, "magnetic_order": "antiferromagnetic", "vCPU_hours": 1.2, "longest_run": "Our DFT code, PBE+D3 relaxation (6 atoms, 8×8×8 k-mesh, spin-polarised, 5 steps): 80 s on 4 vCPUs (AMD EPYC)"}, {"method": "rev-vdW-DF2", "program": "VASP 6.6.1", "values": {"formation energy": -0.074}, "magnetic_order": "antiferromagnetic"}, {"method": "revPBE+D3", "program": "our DFT code", "values": {"formation energy": -0.213}, "magnetic_order": "antiferromagnetic", "vCPU_hours": 1.1, "longest_run": "Our DFT code, revPBE+D3 relaxation (6 atoms, 8×8×8 k-mesh, spin-polarised, 5 steps): 85 s on 4 vCPUs (AMD EPYC)"}, {"method": "rVV10", "program": "VASP 6.6.1", "values": {"formation energy": 0.011}, "magnetic_order": "antiferromagnetic"}, {"method": "vdW-DF-cx", "program": "VASP 6.6.1", "values": {"formation energy": -0.138}, "magnetic_order": "antiferromagnetic"}, {"method": "vdW-DF2", "program": "VASP 6.6.1", "values": {"formation energy": 0.207}, "magnetic_order": "antiferromagnetic"}, {"method": "vdW-DF3-opt2", "program": "VASP 6.6.1", "values": {"formation energy": -0.08}, "magnetic_order": "antiferromagnetic"}, {"method": "BEEF-vdW, with its ensemble's spread", "program": "VASP 6.6.1", "relaxed_again_from": "r²SCAN", "magnetic_order_of_its_ground_state": "antiferromagnetic", "uncertainty_of_the_calculation": {"formation energy": 0.18}, "values": {"formation energy": 0.003}}], "meta-GGAs": [{"method": "LAK", "program": "VASP 6.6.1", "values": {"formation energy": 0.284}, "magnetic_order": "antiferromagnetic"}, {"method": "MS2", "program": "VASP 6.6.1", "notes": ["In our tests on magnetic metals, MS2's runs in VASP on one structure settled in states up to 0.17 eV per atom apart."], "values": {"formation energy": -0.12}, "magnetic_order": "antiferromagnetic"}, {"method": "revTPSS", "program": "VASP 6.6.1", "notes": ["In our tests this functional took one or more elements, which it isn't run on, to energies that seem too low by over 0.1 eV per atom. A compound could do the same."], "values": {"formation energy": -0.195}, "magnetic_order": "antiferromagnetic"}, {"method": "r²SCAN", "program": "our DFT code", "values": {"formation energy": 0.096, "cohesive energy": 4.05}, "magnetic_order": "antiferromagnetic", "vCPU_hours": 0.65, "longest_run": "Our DFT code, r²SCAN single point with band energies (12 atoms, 490 k-points, bands at 138 k-points, spin-polarised): 34 s on 4 vCPUs (AMD EPYC 9R45)"}, {"method": "r²SCAN", "program": "VASP 6.6.1", "values": {"formation energy": 0.094, "cohesive energy": 4.04}, "magnetic_order": "antiferromagnetic"}, {"method": "r²SCAN", "program": "ABINIT 10.8.3", "values": {"formation energy": 0.103}, "magnetic_order": "antiferromagnetic"}, {"method": "r²SCAN+D3", "program": "our DFT code", "values": {"formation energy": 0.054}, "magnetic_order": "antiferromagnetic", "vCPU_hours": 1.2, "longest_run": "Our DFT code, r²SCAN+D3 single point with band energies (12 atoms, 500 k-points, bands at 427 k-points, spin-polarised): 38 s on 16 vCPUs (Intel Xeon)"}, {"method": "r²SCAN+D4", "program": "our DFT code", "values": {"formation energy": 0.066}, "magnetic_order": "antiferromagnetic", "vCPU_hours": 1.0, "longest_run": "Our DFT code, r²SCAN+D4 single point with band energies (12 atoms, 576 k-points, bands at 138 k-points, spin-polarised): 26 s on 16 vCPUs (Intel Xeon)"}, {"method": "r²SCAN+rVV10", "program": "our DFT code", "values": {"formation energy": 0.058, "cohesive energy": 4.29}, "magnetic_order": "antiferromagnetic", "vCPU_hours": 1.3, "longest_run": "Our DFT code, r²SCAN+rVV10 single point with band energies (12 atoms, 500 k-points, bands at 427 k-points, spin-polarised): 41 s on 16 vCPUs (Intel Xeon)"}], "hybrid functionals": [{"method": "B3LYP", "program": "our DFT code", "values": {"formation energy": 0.259}, "magnetic_order": "antiferromagnetic, undecided", "vCPU_hours": 15, "longest_run": "Our DFT code, B3LYP relaxation (12 atoms, 108 k-points, spin-polarised, 5 steps): 15 min on 16 vCPUs (Intel Xeon)"}, {"method": "HSE06", "program": "our DFT code", "values": {"formation energy": 0.085}, "magnetic_order": "antiferromagnetic", "vCPU_hours": 10, "longest_run": "Our DFT code, HSE06 relaxation (6 atoms, 6×6×6 k-mesh, spin-polarised, 7 steps): 13 min on 16 vCPUs (AMD EPYC)"}, {"method": "HSE06+D3", "program": "our DFT code", "values": {"formation energy": -0.019}, "magnetic_order": "antiferromagnetic", "vCPU_hours": 7.3, "longest_run": "Our DFT code, HSE06+D3 relaxation (12 atoms, 108 k-points, spin-polarised, 4 steps): 9.8 min on 16 vCPUs (Intel Xeon)"}, {"method": "HSEsol", "program": "our DFT code", "values": {"formation energy": 0.04}, "magnetic_order": "antiferromagnetic", "vCPU_hours": 6.1, "longest_run": "Our DFT code, HSEsol relaxation (12 atoms, 108 k-points, spin-polarised, 4 steps): 5.8 min on 16 vCPUs (AMD EPYC)"}, {"method": "PBE0", "program": "our DFT code", "values": {"formation energy": 0.093}, "magnetic_order": "antiferromagnetic", "vCPU_hours": 18, "longest_run": "Our DFT code, PBE0 relaxation (12 atoms, 108 k-points, spin-polarised, 5 steps): 17 min on 16 vCPUs (Intel Xeon)"}, {"method": "r²SCAN0", "program": "our DFT code", "values": {"formation energy": 0.195}, "magnetic_order": "antiferromagnetic", "vCPU_hours": 17, "longest_run": "Our DFT code, r²SCAN0 relaxation (12 atoms, 108 k-points, spin-polarised, 6 steps): 25 min on 16 vCPUs (AMD EPYC)"}, {"method": "r²SCANh", "program": "our DFT code", "values": {"formation energy": 0.148}, "magnetic_order": "antiferromagnetic", "vCPU_hours": 6.5, "longest_run": "Our DFT code, r²SCANh relaxation (12 atoms, 108 k-points, spin-polarised, 4 steps): 5.8 min on 16 vCPUs (AMD EPYC)"}], "the RPA": [{"method": "RPA", "program": "VASP 6.6.1", "structure_from": "r²SCAN", "magnetic_order_of_its_ground_state": "antiferromagnetic", "uncertainty_of_the_calculation": {"formation energy": 0.04, "cohesive energy": 0.22}, "notes": ["In our two tests on magnetic alloys the RPA was no surer than r²SCAN.", "The RPA's orbitals, r²SCAN's and not PBEsol's, were chosen here partly because they matched measured energies and volumes slightly better, in tests that may have included this crystal."], "values": {"formation energy": 0.02, "cohesive energy": 3.96}}]}, "without_a_value": [{"methods": ["SCAN in VASP"], "why": "Our set-up doesn't run it."}, {"methods": ["optB86b-vdW in VASP"], "why": "It ran, and gave no value of this that we count. Its report says: Elemental Fe couldn't be calculated in optB86b-vdW, so there is no formation energy."}, {"methods": ["PBE+U in our DFT code"], "why": "Our set-up doesn't run it: PBE+U's Hubbard U and elements' energies were fitted to oxides, and don't hold in an alloy."}, {"methods": ["r²SCAN-L in VASP"], "why": "It gave no result. The electrons did not reach self-consistency."}, {"methods": ["OFR2 in VASP"], "why": "It gave no result. The electrons settled in another state when the bands were calculated."}, {"methods": ["AFQMC on cohesion, on r²SCAN in our DFT code"], "why": "Our set-up doesn't run it: As it's set up here, AFQMC walks closed shells at one k-point, so it takes only an insulator without moments, and this crystal isn't one."}, {"methods": ["diffusion Monte Carlo on cohesion, on r²SCAN in our DFT code"], "why": "Our set-up doesn't run it: As it's set up here, diffusion Monte Carlo takes only an insulator without moments, and this crystal isn't one."}]}